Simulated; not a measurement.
{"title": "First ligand exchange, on hydroxylated rutile SnO₂(110), with 4.7 terminal OH and 4.7 bridging OH per nm²: InMe₂(dmp) binds at O–H and loses Me as CH₄", "sort": "first ligand exchange", "process": "Steps of this sort occur in a precursor's half-cycle of atomic layer deposition. These molecules and this surface are one of many combinations that were calculated for comparison, and need not be a working process.", "equation": "O–H* + InMe₂(dmp) → O–InMe(dmp)* + CH₄", "notation": "A star marks what is bound to the surface. Me is methyl and dmp is 3-dimethylaminopropyl.", "surface": "hydroxylated rutile SnO₂(110), with 4.7 terminal OH and 4.7 bridging OH per nm²", "molecules": ["InMe₂(dmp), (3-dimethylaminopropyl)dimethylindium (DADI)", "CH₄, methane"], "series": [{"series": "on several surfaces: InMe₂(dmp) binds at X–H and loses Me as CH₄", "what_changes": "the surface", "here": "hydroxylated rutile SnO₂(110), with 4.7 terminal OH and 4.7 bridging OH per nm²"}, {"series": "on hydroxylated rutile SnO₂(110), with 4.7 terminal OH and 4.7 bridging OH per nm²: a precursor of In binds at O–H and loses Me as CH₄", "what_changes": "the rest of the precursor", "here": "InMe₂(dmp)"}], "method": {"slab": "The slab was cut from the bulk crystal, with 4 trilayers, of which the lowest 2 are held. Water was split on it, at places that were sought with the learned potential PET-MAD and ranked in r²SCAN+rVV10. Its back has the same ending, which is held too. The cell has r²SCAN+rVV10's own lattice constants. Binding on this face changes with the number of layers. On the bare slab, split water is bound about 0.1 eV (6%) more weakly than with five or six. For this record DFT relaxed all but the 90 held atoms of the slab's 180 (Sn₄₈H₂₄O₁₀₈), in a periodic cell of 11.71 by 11.71 Å at 70° (1.29 nm²) that is 35 Å high.", "dft": "Plane-wave PAW DFT in our DFT code, with a cutoff of 540 eV (around which the plane waves fade out), the Γ point alone, Gaussian smearing of 0.01 eV and a dipole correction. Each gas is one molecule in a box, at the same cutoff. Structures were converged on r²SCAN+rVV10's own forces, to 0.03 eV/Å unless a doubt says otherwise, by our optimiser, in which a learned potential only chooses the next point. Each energy is then a single point with a search for lower electronic states, magnetic ones included. The values in HSE06-D3(BJ), rev-vdW-DF2 and RPBE are such single points on r²SCAN+rVV10's structures, and not those methods' own minima or saddles. RPBE has no dispersion term, so can put a state that dispersion binds, as it does a large adsorbed molecule, far too high.", "search": "Paths were searched with the potential PET-MAD (PET-MAD-S 1.6, learned from r²SCAN without spin), with D3(BJ) added. From 28 choices of reacting atoms it relaxed 280 poses with the bonds half made, tried to climb from 34 of them to saddles, and drove the bonds from 20 other starts, and found 42 paths, repeats included. The choices were of these sorts: at an OH bonded to one Sn, with that group's own hydrogen; at an OH bonded to two Sn, with that group's own hydrogen; at an OH bonded to two Sn, with the proton of a neighbour, an OH bonded to one Sn; at an OH bonded to one Sn, with the proton of a neighbour, an OH bonded to one Sn; at an OH bonded to one Sn, with the proton of a neighbour, an OH bonded to two Sn; at an OH bonded to two Sn, with the proton of a neighbour, an OH bonded to two Sn; at an OH bonded to two Sn, with that group's own hydrogen, from a start that also touches an OH bonded to one Sn; at an OH bonded to one Sn, with that group's own hydrogen, from a start that also touches an OH bonded to two Sn; and 3 more. A second learned potential made 192 further searches for saddles and relaxed 200 poses of the adsorbed gas. The path that is given began as the second potential's proposal. 9 of the lowest paths were then tried in DFT. The record gives one that runs downhill from the gas if there is one, and otherwise the lowest, preferring those without side reactions. Each saddle has a negative curvature in DFT, and was followed down on both sides. A lower path, or another reaction altogether, may exist. Any barrier between the gas and the path's start wasn't searched for in DFT.", "zero_point_terms": "They are harmonic, from the vibrations of 20 atoms at and around the reacting bonds, with all the others held. Each is for r²SCAN+rVV10's own states, and needn't suit a method whose value is between others. None is given for a value whose free molecule isn't wholly among those atoms.", "warnings": "The optimiser's points go through the program's interface for dynamics, which can warn of a trajectory's energy whenever the search jumps to an unrelated structure. A real change of electronic state at a given structure shows against its single point, and is then listed as a doubt."}, "known_errors": ["This sort of step missed our check against measurements. Against 4 measured apparent activation energies, of silanes with silica's OH and of water with Al–CH₃, with zero-point terms added, r²SCAN+rVV10 was off by 0.27 eV on average (31% of their mean size), and too low in 2. On the same structures the error was 0.26 eV (30%) in HSE06-D3(BJ), 0.28 eV (33%) in rev-vdW-DF2, 0.48 eV (56%) in RPBE. Of 5 differences over 0.3 eV between those cases, r²SCAN+rVV10 had the right sign in 3, and was off by 0.45 eV (55%) on average. One reference was measured in supercritical CO₂, and one is our slope through two measured rates. No barrier of a metal precursor, or on a nitride, was checked. As a rough test of energies, one molecule's ligand exchanges in r²SCAN+rVV10 released this share of a whole cycle's measured heat, which includes the film's condensation: 72% for Al₂O₃.", "In 97 random steps of this kind, searched with one potential, a second search with twice the tries found a path more than 0.1 eV lower, or one with no barrier, in 16, where barriers averaged 0.9 eV. Three slower ones hadn't ended, and neither search can find a mechanism that wasn't among its routes.", "On our structures, mostly of non-metals, VASP's single points repeated 133 of r²SCAN+rVV10's barriers to 0.008 eV on average (1% of their mean size), and 159 reaction energies to 0.012 eV (1%). A finer k-mesh moved such values by under 0.01 eV on average (under 1%), and by 0.17 eV at most.", "Energies are electronic ones, extrapolated to no smearing, with no zero-point, thermal or entropy terms and no spin–orbit coupling. They hold for this slab and coverage, and the slab's size wasn't varied for this case."], "doubts": ["Some of these results are doubtful; see the notes after them."], "reacting_bonds": {"site_and_mechanism": "at an OH bonded to two Sn, with the proton of a neighbour, an OH bonded to one Sn", "bonds_to_form": ["H175–C182", "In181–O161"], "bonds_to_break": ["O174–H175", "In181–C182"]}, "outcome": "One saddle was found on the path.", "values": [{"quantity": "barrier", "definition": "The energy of the saddle less that of the adsorbed complex. The path itself starts 0.06 eV above the latter, and no barrier between those two was calculated.", "eV": {"r²SCAN+rVV10": 0.28, "HSE06-D3(BJ)": 0.29, "rev-vdW-DF2": 0.31, "RPBE": 0.81}, "agreement": "The slab's 3 methods with dispersion span 0.03 eV, or 11% of r²SCAN+rVV10's value.", "zero_point_term_to_add_eV": {"r²SCAN+rVV10": -0.09}}, {"quantity": "saddle's energy from the gas", "definition": "The energy of the saddle less that of the reactants apart. It's negative where the saddle lies below the gas's level.", "eV": {"r²SCAN+rVV10": -0.41, "HSE06-D3(BJ)": -0.47, "rev-vdW-DF2": -0.2, "RPBE": 1.23}, "agreement": "The slab's 3 methods with dispersion agree on the sign, and span 0.27 eV, or 66% of r²SCAN+rVV10's value. RPBE, without dispersion, has the opposite sign to r²SCAN+rVV10."}, {"quantity": "reverse barrier", "definition": "The energy of the saddle less that of the path's end.", "eV": {"r²SCAN+rVV10": 1.72, "HSE06-D3(BJ)": 1.72, "rev-vdW-DF2": 1.67, "RPBE": 1.85}, "agreement": "The slab's 3 methods with dispersion span 0.05 eV, or 3% of r²SCAN+rVV10's value.", "zero_point_term_to_add_eV": {"r²SCAN+rVV10": -0.1}}, {"quantity": "largest rise", "definition": "Each method's own largest rise from one state to a later one, between the reactants and the products, among the states that it calculated. In r²SCAN+rVV10 it's from the adsorbed complex to the saddle.", "eV": {"r²SCAN+rVV10": 0.28, "HSE06-D3(BJ)": 0.29, "rev-vdW-DF2": 0.31, "RPBE": 1.23}, "agreement": "The slab's 3 methods with dispersion span 0.03 eV, or 11% of r²SCAN+rVV10's value.", "zero_point_term_to_add_eV": {"r²SCAN+rVV10": -0.09}}, {"quantity": "adsorption energy", "definition": "The energy of the adsorbed complex less that of the reactants apart. It's negative where the gas binds, before it reacts. Only places near the reacting sites were searched.", "eV": {"r²SCAN+rVV10": -0.69, "HSE06-D3(BJ)": -0.76, "rev-vdW-DF2": -0.51, "RPBE": 0.42}, "agreement": "The slab's 3 methods with dispersion agree on the sign, and span 0.25 eV, or 36% of r²SCAN+rVV10's value. RPBE, without dispersion, has the opposite sign to r²SCAN+rVV10."}, {"quantity": "reaction energy", "definition": "The energy of the products apart less that of the reactants apart. It's negative where the step releases energy. The surface after was relaxed from this path's end, and may not be in its lowest form.", "eV": {"r²SCAN+rVV10": -1.93, "HSE06-D3(BJ)": -1.95, "rev-vdW-DF2": -1.67, "RPBE": -0.69}, "agreement": "The slab's 3 methods with dispersion agree on the sign, and span 0.28 eV, or 15% of r²SCAN+rVV10's value. RPBE, without dispersion, has the same sign as r²SCAN+rVV10."}, {"quantity": "reaction energy before anything leaves", "definition": "The energy of the path's end less that of the reactants apart.", "eV": {"r²SCAN+rVV10": -2.13, "HSE06-D3(BJ)": -2.19, "rev-vdW-DF2": -1.87, "RPBE": -0.62}, "agreement": "The slab's 3 methods with dispersion agree on the sign, and span 0.32 eV, or 15% of r²SCAN+rVV10's value. RPBE, without dispersion, has the same sign as r²SCAN+rVV10."}, {"quantity": "desorption energy of what leaves", "definition": "The energy of the products apart less that of the path's end. It includes the surface's relaxation afterwards, and no barrier to it was searched for.", "eV": {"r²SCAN+rVV10": 0.2, "HSE06-D3(BJ)": 0.25, "rev-vdW-DF2": 0.2, "RPBE": -0.07}, "agreement": "The slab's 3 methods with dispersion agree on the sign, and span 0.05 eV, or 25% of r²SCAN+rVV10's value. RPBE, without dispersion, has the opposite sign to r²SCAN+rVV10.", "zero_point_term_to_add_eV": {"r²SCAN+rVV10": -0.02}}], "rate_constants": {"about": "log₁₀ of rates in s⁻¹ over one saddle at one site, by harmonic transition-state theory. Each takes its method's energies, and r²SCAN+rVV10's quantum vibrations of the atoms that the zero-point terms cover, with those under 50 cm⁻¹ raised to that. The spread is that of the methods with dispersion. It isn't the whole error, since tunnelling, other paths, anharmonic motion and the other atoms' entropy are left out. None is given where a barrier is too low for the theory, or from a molecule that the method binds by under 3kT. They haven't been checked against measurements, and aren't rates of growth or etching.", "tables": [{"of": "From the adsorbed complex over the saddle. The molecule can desorb instead, so this doesn't rank gases by how readily they react.", "rates": [{"celsius": 100, "log10_per_second": {"r²SCAN+rVV10": 9.7, "HSE06-D3(BJ)": 9.6, "rev-vdW-DF2": 9.3, "RPBE": null}, "spread_in_decades": 0.4}, {"celsius": 200, "log10_per_second": {"r²SCAN+rVV10": 10.2, "HSE06-D3(BJ)": 10.2, "rev-vdW-DF2": 9.9, "RPBE": null}, "spread_in_decades": 0.3}, {"celsius": 300, "log10_per_second": {"r²SCAN+rVV10": 10.6, "HSE06-D3(BJ)": 10.5, "rev-vdW-DF2": 10.4, "RPBE": null}, "spread_in_decades": 0.2}, {"celsius": 400, "log10_per_second": {"r²SCAN+rVV10": 10.9, "HSE06-D3(BJ)": 10.8, "rev-vdW-DF2": 10.7, "RPBE": null}, "spread_in_decades": 0.2}]}, {"of": "Backwards from the path's end over the saddle. The molecule can desorb instead, so this doesn't rank gases by how readily they react.", "rates": [{"celsius": 100, "log10_per_second": {"r²SCAN+rVV10": -11.3, "HSE06-D3(BJ)": -11.4, "rev-vdW-DF2": -10.6, "RPBE": null}, "spread_in_decades": 0.8}, {"celsius": 200, "log10_per_second": {"r²SCAN+rVV10": -6.8, "HSE06-D3(BJ)": -6.9, "rev-vdW-DF2": -6.3, "RPBE": null}, "spread_in_decades": 0.6}, {"celsius": 300, "log10_per_second": {"r²SCAN+rVV10": -3.9, "HSE06-D3(BJ)": -3.9, "rev-vdW-DF2": -3.4, "RPBE": null}, "spread_in_decades": 0.5}, {"celsius": 400, "log10_per_second": {"r²SCAN+rVV10": -1.8, "HSE06-D3(BJ)": -1.8, "rev-vdW-DF2": -1.4, "RPBE": null}, "spread_in_decades": 0.4}]}]}, "notes": ["A separate search over sites and conformers found no product of this equation alone that lies more than 0.05 eV below this path's."], "states": {"about": "All of these are r²SCAN+rVV10's, unless a key names another method. An atom's number is its place in the cell, and a bonded neighbour is any atom within about 1.3 times the sum of the covalent radii, which at a saddle can be a mere contact. Energies count from the surface before the step, with any arriving gas far away. An imaginary wavenumber is from DFT's curvature along a direction that the optimiser's model gave, so its size is a lower limit. Stiff vibrations are the harmonic ones above 1300 cm⁻¹, of the atoms around the reacting bonds alone. A slab's gap and edges are those of the whole thin slab at its k-points, surface states and underside included, so they aren't the material's own. Where a molecule has no bound empty level, its LUMO is a state of its box. The dipole is the whole cell's, and is positive where its positive end is on top.", "in_order": [{"state": "the surface before the step", "is": "a minimum", "lengths_Å": {"O174–H175": 0.97}, "stiff_vibrations_per_cm": [3002, 3734], "bonded_neighbours_Å": {"O161": "H167 1.00, Sn150 2.10, Sn147 2.11", "O174": "H175 0.97, Sn144 2.02", "H175": "O174 0.97"}, "bader_charges_e": {"O161": -1.27, "O174": -1.24, "H175": 0.59}, "gap_eV": {"r²SCAN+rVV10": 2.29, "HSE06-D3(BJ)": 3.39}, "band_edges_from_the_vacuum_eV": {"r²SCAN+rVV10": {"highest_filled": -7.49, "lowest_empty": -5.2}, "HSE06-D3(BJ)": {"highest_filled": -8.39, "lowest_empty": -5.0}}, "dipole_e_Å": -0.01}, {"state": "the arriving gas", "is": "a molecule of InC₇H₁₈N", "lengths_Å": {"In181–C182": 2.18}, "bonded_neighbours_Å": {"In181": "C186 2.18, C182 2.18, C190 2.20, N193 2.41", "C182": "H185 1.09, H183 1.09, H184 1.09, In181 2.18"}, "bader_charges_e": {"In181": 1.26, "C182": -0.37}, "homo_lumo_gap_eV": {"r²SCAN+rVV10": 4.9, "HSE06-D3(BJ)": 5.14}}, {"state": "the adsorbed complex", "is": "a minimum off the path, the lowest that was found with the gas whole, which may lie at another site", "energy_eV": -0.69, "lengths_Å": {"In181–C182": 2.19, "In181–O172": 2.62, "In181–H175": 2.71}, "bonded_neighbours_Å": {"O172": "H179 0.98, Sn142 2.04", "H175": "O174 0.97", "In181": "C182 2.19, C186 2.19, C190 2.21, N193 2.50", "C182": "H184 1.09, H185 1.09, H183 1.09, In181 2.19"}, "bader_charges_e": {"O172": -1.26, "H175": 0.58, "In181": 1.31, "C182": -0.38, "sum over the atoms from the gas": 0.02}, "gap_eV": {"r²SCAN+rVV10": 0.22, "HSE06-D3(BJ)": 0.93}, "dipole_e_Å": 0.28}, {"state": "the path's start", "is": "a minimum", "energy_eV": -0.63, "lengths_Å": {"H175–C182": 1.97, "In181–O161": 2.29, "O174–H175": 0.99, "In181–C182": 2.22}, "other_bonds_since_the_reactants": "H167–O174 formed, and O161–H167 and In181–N193 parted"}, {"state": "the saddle", "is": "a saddle", "energy_eV": -0.41, "lengths_Å": {"H175–C182": 1.45, "In181–O161": 2.19, "O174–H175": 1.19, "In181–C182": 2.36}, "angles_deg": {"O174–H175–C182": 158, "In181–C182–H175": 75, "C182–In181–O161": 110}, "imaginary_wavenumber_per_cm": 929, "bonded_neighbours_Å": {"O161": "Sn147 2.04, Sn150 2.04, In181 2.19", "O174": "H167 0.98, H175 1.19, Sn144 2.08", "H175": "O174 1.19", "In181": "C186 2.17, C190 2.18, C182 2.36, O161 2.19", "C182": "H185 1.09, H183 1.09, H184 1.10, In181 2.36"}, "bader_charges_e": {"O161": -1.3, "O174": -1.23, "H175": 0.5, "In181": 1.38, "C182": -0.48}, "gap_eV": {"r²SCAN+rVV10": 1.04, "HSE06-D3(BJ)": 1.75}, "dipole_e_Å": 0.45, "other_bonds_since_the_reactants": "H167–O174 formed, and O161–H167 and In181–N193 parted"}, {"state": "the path's end", "is": "a minimum", "energy_eV": -2.13, "lengths_Å": {"H175–C182": 1.09, "In181–O161": 2.18, "O174–H175": 3.12, "In181–C182": 4.56}, "bonded_neighbours_Å": {"O161": "Sn147 2.04, Sn150 2.05, In181 2.18", "O174": "H167 0.98, Sn144 2.08, In181 2.22", "H175": "C182 1.09", "In181": "C186 2.15, C190 2.19, O161 2.18, O174 2.22", "C182": "H175 1.09, H184 1.09, H185 1.09, H183 1.09"}, "bader_charges_e": {"O161": -1.3, "O174": -1.25, "H175": 0.0, "In181": 1.45, "C182": 0.0}, "gap_eV": {"r²SCAN+rVV10": 1.1, "HSE06-D3(BJ)": 1.8}, "dipole_e_Å": 0.4, "other_bonds_since_the_reactants": "H167–O174 and O174–In181 formed, and O161–H167 and In181–N193 parted"}, {"state": "the surface after the step", "is": "a minimum", "lengths_Å": {"In181–O161": 2.18}, "bonded_neighbours_Å": {"O161": "Sn147 2.04, Sn150 2.05, In181 2.18", "O174": "H167 0.98, Sn144 2.08, In181 2.22", "In181": "C186 2.15, C190 2.19, O161 2.18, O174 2.22"}, "bader_charges_e": {"O161": -1.3, "O174": -1.25, "In181": 1.45}, "gap_eV": {"r²SCAN+rVV10": 1.13, "HSE06-D3(BJ)": 1.84}, "band_edges_from_the_vacuum_eV": {"r²SCAN+rVV10": {"highest_filled": -5.69, "lowest_empty": -4.55}, "HSE06-D3(BJ)": {"highest_filled": -6.19, "lowest_empty": -4.35}}, "dipole_e_Å": 0.45, "other_bonds_since_the_reactants": "H167–O174 and O174–In181 formed, and O161–H167 and In181–N193 parted"}, {"state": "the leaving gas", "is": "a molecule of CH₄", "lengths_Å": {"H175–C182": 1.09}, "bonded_neighbours_Å": {"H175": "C182 1.09", "C182": "H184 1.09, H183 1.09, H175 1.09, H185 1.09"}, "bader_charges_e": {"H175": -0.01, "C182": 0.02}, "homo_lumo_gap_eV": {"r²SCAN+rVV10": 9.74, "HSE06-D3(BJ)": 10.18}}]}, "structures": {"about": "Positions in Å of the reacting groups and the atoms that hold them, with the vacuum along +z. The slab is periodic in its plane, so two bonded atoms may be printed a cell apart. The minima and saddles are r²SCAN+rVV10's.", "the path's start": "Sn144 5.92 8.28 18.46; Sn147 2.71 10.15 18.51; Sn150 5.26 11.93 18.50; O161 4.05 10.96 19.81; H167 6.86 9.19 20.76; O174 6.15 8.52 20.59; H175 5.37 8.73 21.16; In181 3.82 10.85 22.08; C182 4.18 8.76 22.74; H183 3.93 7.91 22.09; H184 3.45 8.72 23.55; H185 5.16 8.59 23.19; C186 1.71 11.39 22.24; H187 1.43 11.49 23.29; H188 1.55 12.35 21.74; H189 1.09 10.62 21.77; C190 5.45 12.14 22.80; C191 5.28 13.64 22.58; C192 4.04 14.18 23.27; N193 3.69 15.54 22.86; C194 4.65 16.52 23.39; C195 2.34 15.90 23.28; H196 5.53 11.92 23.87; H197 6.38 11.79 22.35; H198 6.16 14.19 22.92; H199 5.19 13.85 21.50; H200 3.18 13.54 23.01; H201 4.15 14.12 24.37; H202 4.37 17.52 23.04; H203 5.65 16.30 23.04; H204 4.64 16.52 24.49; H205 2.08 16.89 22.89; H206 2.25 15.93 24.38; H207 1.62 15.17 22.90", "the saddle": "Sn144 5.91 8.30 18.51; Sn147 2.70 10.14 18.48; Sn150 5.27 11.94 18.47; O161 4.04 10.97 19.78; H167 6.75 9.15 20.78; O174 5.98 8.58 20.57; H175 5.13 8.76 21.38; In181 3.94 10.81 21.96; C182 4.37 8.58 22.61; H183 4.26 7.57 22.21; H184 3.40 8.74 23.11; H185 5.15 8.59 23.37; C186 1.83 11.19 22.29; H187 1.62 11.22 23.37; H188 1.61 12.17 21.86; H189 1.21 10.44 21.82; C190 5.60 11.95 22.80; C191 5.46 13.46 22.66; C192 4.19 13.99 23.31; N193 3.87 15.36 22.90; C194 4.85 16.33 23.41; C195 2.53 15.74 23.36; H196 5.66 11.66 23.85; H197 6.54 11.60 22.34; H198 6.34 13.96 23.08; H199 5.44 13.74 21.60; H200 3.34 13.37 23.02; H201 4.27 13.92 24.41; H202 4.56 17.33 23.09; H203 5.83 16.11 23.00; H204 4.90 16.30 24.51; H205 2.27 16.73 22.97; H206 2.47 15.78 24.46; H207 1.80 15.02 23.00", "the path's end": "Sn144 5.91 8.30 18.54; Sn147 2.70 10.14 18.48; Sn150 5.27 11.94 18.47; O161 4.03 10.98 19.78; H167 6.82 9.00 20.77; O174 5.92 8.67 20.59; H175 6.68 6.07 22.13; In181 4.61 10.09 21.68; C182 5.74 5.75 22.56; H183 5.77 4.68 22.77; H184 4.94 5.96 21.85; H185 5.55 6.30 23.49; C186 2.99 9.06 22.67; H187 3.07 9.29 23.73; H188 2.03 9.41 22.30; H189 3.07 7.99 22.51; C190 5.79 11.65 22.65; C191 5.18 13.05 22.52; C192 3.79 13.14 23.12; N193 3.13 14.43 22.88; C194 3.85 15.53 23.51; C195 1.77 14.38 23.44; H196 5.85 11.36 23.70; H197 6.82 11.64 22.27; H198 5.85 13.77 23.00; H199 5.13 13.34 21.46; H200 3.15 12.37 22.67; H201 3.83 12.92 24.20; H202 3.30 16.46 23.35; H203 4.84 15.65 23.08; H204 3.95 15.38 24.60; H205 1.24 15.31 23.21; H206 1.79 14.26 24.53; H207 1.22 13.55 23.00"}, "notes_on_the_results": {"doubts": ["By the path's start, O161–H167 parted too. The equation doesn't show that, and the energies include it.", "One of the potential's lowest adsorbed complexes reacted as DFT relaxed it, by this step or another, so there may be a way with no barrier, or a deeper well before the saddle.", "The path starts where In181–N193 parted already. No path up to there was converged, so a higher saddle may come first."]}, "run_times": ["search for the step's paths with the learned potential PET-MAD and D3(BJ) (207 atoms): 13,231 s on 16 vCPUs (AMD EPYC).", "first guesses at the step's saddles with the learned potential PET-MAD and D3(BJ) (207 atoms): 1,270 s on 16 vCPUs (AMD EPYC).", "searches for saddles and their ends with a learned potential, and not DFT, 3 runs (207 atoms): 53 to 280 s each on one shared H100.", "turning groups about their bonds, with no energies: 4 s on 4 vCPUs (AMD EPYC).", "relaxations with a learned potential, and not DFT, 2 runs (202 to 207 atoms): 39 to 80 s each on one shared H100.", "checks of the proposed structures with the learned potential PET-MAD and D3(BJ), 2 runs (207 atoms): 144 to 691 s each on 8 vCPUs (AMD EPYC).", "r²SCAN+rVV10 relaxation in our DFT code, with the learned potential PET-MAD choosing the steps, 12 runs (180 to 207 atoms): 66 to 888 s each on 16 vCPUs (AMD EPYC, Intel Xeon).", "r²SCAN+rVV10 single point in our DFT code, with a search for lower electronic states, 15 runs (180 to 207 atoms): 99 to 434 s each on 16 vCPUs (AMD EPYC, AMD EPYC 9755, Intel Xeon, Intel Xeon 6975P-C).", "r²SCAN+rVV10 relaxation of a molecule in our DFT code, with the learned potential PET-MAD choosing the steps, 3 runs (5 to 27 atoms): 21 to 97 s each on 8 vCPUs (AMD EPYC, Intel Xeon).", "r²SCAN+rVV10 single point of a molecule in our DFT code, with a search for lower electronic states, 3 runs (5 to 27 atoms): 20 to 103 s each on 8 vCPUs (AMD EPYC, Intel Xeon).", "r²SCAN+rVV10 search for saddles and their ends in our DFT code, with the learned potential PET-MAD choosing the steps, 3 runs (207 atoms): 2,156 to 8,126 s each on 16 vCPUs (AMD EPYC, Intel Xeon).", "search for the lowest product with the learned potential PET-MAD and D3(BJ) (207 atoms): 946 s on 16 vCPUs (AMD EPYC).", "rev-vdW-DF2 single point of a molecule in our DFT code, with a search for lower electronic states, 2 runs (5 to 27 atoms): 32 to 35 s each on 8 vCPUs (AMD EPYC, Intel Xeon).", "RPBE single point of a molecule in our DFT code, with a search for lower electronic states, 2 runs (5 to 27 atoms): 21 to 54 s each on 8 vCPUs (Intel Xeon).", "HSE06-D3(BJ) single point of a molecule in our DFT code, with a search for lower electronic states (27 atoms): 32 s on 16 vCPUs (AMD EPYC).", "HSE06-D3(BJ) single point of a molecule in our DFT code, with a search for lower electronic states (5 atoms): 42 s on 8 vCPUs (Intel Xeon).", "rev-vdW-DF2 single point in our DFT code, with a search for lower electronic states (180 atoms): 101 s on 16 vCPUs (AMD EPYC).", "RPBE single point in our DFT code, with a search for lower electronic states (180 atoms): 91 s on 16 vCPUs (AMD EPYC).", "HSE06-D3(BJ) single point in our DFT code, with a search for lower electronic states (180 atoms): 17 s on one H200.", "rev-vdW-DF2 single points on 4 structures in our DFT code, with a search for lower electronic states (207 atoms): 793 s on 16 vCPUs (AMD EPYC).", "RPBE single points on 4 structures in our DFT code, with a search for lower electronic states (207 atoms): 640 s on 16 vCPUs (Intel Xeon).", "HSE06-D3(BJ) single points on 4 structures in our DFT code, with a search for lower electronic states (207 atoms): 86 s on one H100.", "r²SCAN+rVV10 force constants by finite differences in our DFT code, 5 runs (180 to 207 atoms): 516 to 3,040 s each on 16 vCPUs (AMD EPYC, Intel Xeon, Intel Xeon 6975P-C).", "r²SCAN+rVV10 force constants by finite differences in our DFT code, 2 runs (5 to 27 atoms): 217 to 707 s each on 8 vCPUs (AMD EPYC, Intel Xeon)."]}